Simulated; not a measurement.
{"formula": "LaP", "space_group": "Fm-3m", "property": "point defect", "of": {"defect": "interstitial La"}, "method": {"name": "HSE06 supercell at one k-point, with the atoms held where r²SCAN+rVV10 left them after a search in PBEsol, and corrected for its size", "program": "VASP 6.6.1, with our DFT code for the band gap and the permittivities, and pydefect 0.10.1 for the correction", "known_error": "This sort of defect wasn't checked systematically, but donors' levels deeper than 0.1 eV were 0.3 eV from measured ones on average, and anion vacancies' 0.5 eV; those tests had no host whose gap r²SCAN closes."}, "notes": ["A shallow level's depth isn't the hybrid's own, since the model takes its mass and permittivity from the study in r²SCAN."], "caution": "Some of these results are doubtful; see the notes after them.", "values": {"host_band_gap_eV": 0.13, "stable_charges": [3, 2, 1, 0], "further_charges_may_be_stable": true, "transition_levels": [{"charges": "+3/+2", "above_valence_band_eV": 0.13, "below_conduction_band_eV": 0.0, "kind": "shallow donor"}, {"charges": "+2/+1", "above_valence_band_eV": 0.13, "below_conduction_band_eV": 0.0, "kind": "shallow donor"}, {"charges": "+1/0", "above_valence_band_eV": 0.13, "below_conduction_band_eV": 0.0, "kind": "shallow donor"}]}, "structure": {"cell": {"a": 6.05}, "sites": [["La", "4a", 0, 0, 0], ["P", "4b", 0.5, 0.5, 0.5]], "relaxed_in": "r²SCAN+rVV10", "starting_structure": "a measured one from the Crystallography Open Database"}, "ground_state": {"method": "r²SCAN+rVV10", "program": "our DFT code", "energy_above_hull_meV_per_atom": 0, "magnetic_order": "none"}, "notes_on_the_results": {"notes": ["Charges from +3 to +1 were calculated, in a supercell of 54 atoms whose images lie 12.8 Å apart. There, at one mean-value k-point, away from Γ, VASP relaxed four defect structures with PBEsol, and then, with r²SCAN+rVV10, the best at each charge that the defect held. A relaxation stops, often at its first step in the second functional, once it is predicted to gain under 4 meV more in the first or 8 meV in the second, and that gain is counted. One that runs out of steps may have up to 50 meV left. The size correction (after Kumagai and Oba) uses a static permittivity of 58. Across a direct gap of only 0.32 eV that permittivity may be too large, and so the correction too small. It may also be unconverged.", "VASP then ran HSE06 on two of the defect's structures and on the perfect cell, with the atoms held. Those are the states that were stable in r²SCAN or might become so, and the hybrid hasn't tested any other charge. The valence-band top is the perfect cell's highest level, moved by r²SCAN's step from its k-point to the true top, and the gap of 0.1 eV is HSE06's by our DFT code.", "As the Fermi level rises through the gap, the defect's charge goes from +3 to +2, then +1, then 0. (+3/+2) is shallow: no deeper state of its electron was found, and a hydrogen-like model with a calculated band mass of 0.16 free-electron masses binds it by under 0.01 eV. (+2/+1) is shallow: no deeper state of its electron was found, and a hydrogen-like model with a calculated band mass of 0.16 free-electron masses binds it by under 0.01 eV. (+1/0) is shallow: no supercell had that charge, and a hydrogen-like model with a calculated band mass of 0.16 free-electron masses binds it by under 0.01 eV. No negative state was found to be stable in the gap.", "Counting from the valence-band top, the study from r²SCAN+rVV10's energies, in the same gap, has (+3/+2) shallow, under 0.01 eV from the conduction-band bottom by a hydrogen-like model; (+2/+1) shallow, under 0.01 eV from the conduction-band bottom by a hydrogen-like model; (+1/0) shallow, under 0.01 eV from the conduction-band bottom by a hydrogen-like model.", "At a charge of +3, it has 4 P at 2.70 Å and 4 La at 3.01 Å.", "In HSE06 some of the charge is in a band at a charge of +2, so that state is left out.", "Where La has a partly filled d or f shell, its levels are less sure, since its structures and spins are r²SCAN's, and a hybrid too can misplace such a shell. Much of the conduction-band bottom lies on La, whose 4f levels r²SCAN+rVV10 misplaces, so the defect's levels are less sure than usual. No run was made at a charge of 0, so a deeper state there isn't ruled out. No run was made at a negative charge, since the search stops where PBEsol shows no level of the defect's own for more electrons, so such a state isn't ruled out.", "These further numbers aren't settled. A state at a charge of +2 isn't counted, since some of the charge is in a band. If it is counted, then by HSE06's own states, at +3 and +2, (+3/+2) lies 0.43 eV inside the conduction band. The energy of so spread an electron depends on the cell. At its one k-point, the perfect crystal's lowest empty level lies 0.81 eV above the conduction-band bottom, and the electron gains up to 0.09 eV by exchange with itself.", "With so narrow a gap in r²SCAN the bands are far from parabolic, so the band mass is rough, and so is a shallow level's depth. Only the nearest neighbours are listed, so longer bonds may be left out.", "In r²SCAN+rVV10 the crystal's bands meet or nearly do, so its step to the valence-band top is rough.", "The remaining notes are on the crystal's structure and ground state.", "The ground state's bands, in r²SCAN+rVV10, touch or overlap only slightly, and that functional can close a real gap."]}, "run_times": {"this_property": ["Our DFT code, r²SCAN single point, 2 runs (2 atoms): 4 s (6×6×6 k-mesh) and 7 s (16×16×16 k-mesh) on 4 vCPUs (AMD EPYC).", "Our DFT code, r²SCAN single point with band energies, 4 runs (2 atoms): from 4 s (9×9×9 k-mesh, bands at 3 k-points) to 6 s (9×9×9 k-mesh, bands at 132 k-points) on 4 vCPUs (AMD EPYC), summing to 20 s.", "Our DFT code, HSE06 single point with band energies, 4 runs (2 atoms, 7×7×7 k-mesh): from 13 s (bands at 2 k-points) to 34 s (bands at 6 k-points) on 16 vCPUs (AMD EPYC), summing to 84 s.", "Our DFT code, r²SCAN DFPT Γ-point phonons, permittivity and Born charges with their ground state (2 atoms, 9×9×9 k-mesh, 14×14×14 k-mesh for the density and further k-points of its own for the field's response): 19 s on 4 vCPUs (AMD EPYC).", "pydefect, finite-size charge corrections, 7 runs: 2 to 3 s each on 4 vCPUs, summing to 15 s.", "Its runs, timed or not, include those on the perfect crystal, and the semilocal search for the defect's structures."]}}